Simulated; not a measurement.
{"formula": "Hg2(HF2)F3", "space_group": "Cmcm", "property": "spin–orbit splittings at the band edges", "method": {"name": "r²SCAN with spin–orbit coupling", "program": "dft", "known_error": "In our tests on 11 semiconductors with no atom heavier than tellurium, r²SCAN's split-off energies were typically 5% under the measured ones (in Carrier and Wei, arXiv:cond-mat/0403409), while its gaps are usually too narrow, and its spin splittings have had only one test against measurement (Sakano et al., arXiv:1205.3005)."}, "notes": ["The bands, and so the gap, were made self-consistent with spin–orbit coupling, with no atom moved.", "The crystal has an inversion, which with time reversal keeps every level twofold, so no band's spins are split.", "Coordinates of k are in the reciprocal axes of the conventional cell.", "The remaining notes are on the crystal's structure and ground state.", "The gap of a halide in r²SCAN is typically 25 to 35% too narrow, by our tests.", "With spin–orbit coupling a gap in r²SCAN is usually too narrow, so it needn't be nearer the real one than the gap without."], "values": {"r²SCAN_gap_without_the_coupling_eV": 1.57, "r²SCAN_gap_with_the_coupling_eV": 1.46, "valence_top_at": "near k = (0.5, 0.17, 0)", "conduction_bottom_at": "Γ", "valence_spin_splitting_meV": 0, "valence_spin_splitting_coefficient_α_eV_Å": 0, "conduction_spin_splitting_meV": 0, "conduction_spin_splitting_coefficient_α_eV_Å": 0}, "structure": {"cell": {"a": 4.367, "b": 13.132, "c": 9.999}, "sites": [["Hg", "8f", 0, 0.1444, 0.0408], ["H", "4c", 0, 0.9668, 0.25], ["F", "4c", 0, 0.1909, 0.25], ["F", "8f", 0, 0.0293, 0.6363], ["F", "8f", 0, 0.3256, 0.5026]], "relaxed_in": "r²SCAN", "starting_structure": "a calculated one from the Alexandria database"}, "ground_state": {"method": "r²SCAN", "program": "dft", "energy_above_hull_meV_per_atom": 101, "magnetic_order": "none"}, "notes_on_the_results": {"notes": ["Without the coupling, neither edge is a threefold level that lies clear of the other bands, so no split-off energy is given."]}, "run_times": {"this_property": ["r²SCAN+SOC single point with band energies (16 atoms, 48 k-points, with a search for the band edges over many further k-points): 15 s on 16 vCPUs (Intel Xeon)."]}}